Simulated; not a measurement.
{"material": "amorphous As₂₀Te₅₃S₂₇", "nominal_atomic_percent": {"As": 20.0, "S": 27.0, "Te": 53.0}, "how_its_cells_were_made": "A learned potential (a NEP) cooled 6 melts of about 100 atoms (starting temperature 1200 K) at 0.7 K/ps, under 0.3 GPa, and another, PET-MAD, annealed them. VASP, in r²SCAN+rVV10 without spin, then relaxed each glass's atoms and volume at 0 K. The melts were cooled under a load, which was chosen to bring six trial glasses near their measured densities. So fast a quench leaves more disorder than a real glass has, and the composition may really crystallise or unmix.", "cell": "Number 6 of 6. One cell's values scatter about the glass's.", "atoms_in_the_cell": {"As": 20, "S": 27, "Te": 53}, "structure": {"method": "A learned potential's quench, last relaxed in r²SCAN+rVV10 by our DFT code.", "cubic_cell_side_angstrom": 14.691, "positions_angstrom": {"As": [[0.18, 3.59, 1.01], [5.16, 6.73, 11.04], [2.29, 13.73, 8.85], [13.67, 0.38, 8.69], [9.13, 8.53, 1.47], [13.26, 11.61, 9.7], [9.96, 7.88, 12.73], [3.55, 5.54, 0.8], [7.47, 8.29, 13.07], [12.28, 1.75, 0.99], [2.79, 2.18, 9.93], [1.87, 6.04, 11.54], [3.92, 8.63, 1.51], [0.11, 2.98, 12.16], [10.92, 12.94, 2.6], [5.02, 2.66, 13.81], [10.85, 1.33, 10.38], [10.89, 13.68, 14.25], [8.08, 1.83, 13.14], [12.87, 13.62, 5.52]], "S": [[12.63, 3.98, 0.49], [12.6, 13.12, 0.97], [1.78, 8.56, 2.45], [11.51, 14.64, 3.97], [3.66, 7.43, 14.23], [11.08, 14.02, 9.37], [12.78, 0.89, 6.66], [5.53, 4.45, 0.49], [14.52, 1.37, 0.66], [4.32, 6.7, 2.65], [1.38, 3.98, 13.77], [13.96, 2.43, 3.69], [4.09, 0.34, 9.57], [2.43, 7.31, 9.78], [9.52, 14.24, 1.36], [6.98, 6.2, 12.33], [6.51, 2.85, 11.91], [1.51, 1.26, 11.62], [6.58, 1.35, 0.1], [14.46, 12.46, 8.06], [10.72, 9.98, 12.99], [0.69, 4.42, 10.45], [3.93, 4.98, 11.76], [11.56, 1.07, 13.62], [12.7, 2.34, 9.66], [7.17, 7.8, 0.61], [10.45, 7.2, 0.22]], "Te": [[0.4, 9.81, 10.58], [10.9, 10.94, 6.83], [9.05, 3.97, 14.4], [11.49, 9.88, 4.33], [11.74, 5.73, 4.41], [10.46, 4.15, 6.82], [6.12, 5.68, 8.7], [12.84, 8.84, 1.23], [8.6, 11.34, 9.25], [2.94, 11.55, 10.42], [4.82, 9.77, 4.38], [5.84, 7.8, 6.19], [1.4, 5.62, 4.53], [7.68, 0.54, 4.97], [5.32, 3.46, 3.8], [13.13, 7.8, 11.57], [9.45, 5.04, 10.37], [11.86, 5.52, 9.14], [4.93, 13.73, 2.48], [13.98, 4.0, 5.36], [14.22, 7.3, 14.03], [4.53, 9.89, 8.8], [9.89, 3.37, 4.03], [1.04, 13.09, 12.93], [13.68, 8.05, 4.72], [6.87, 11.0, 3.02], [3.5, 12.09, 0.72], [9.3, 14.5, 7.3], [1.71, 11.72, 5.04], [8.95, 2.36, 8.64], [3.9, 4.38, 7.76], [8.41, 8.66, 9.75], [11.21, 8.35, 8.31], [13.99, 8.5, 7.43], [1.88, 6.4, 7.36], [0.41, 13.91, 4.06], [5.33, 10.91, 13.78], [3.33, 0.94, 1.19], [8.22, 5.47, 3.19], [11.07, 4.36, 12.62], [8.35, 7.39, 5.18], [5.69, 12.97, 11.94], [6.03, 11.97, 7.88], [0.4, 10.45, 1.82], [3.5, 13.23, 6.53], [2.72, 2.7, 3.22], [1.18, 1.8, 7.82], [8.36, 13.09, 11.59], [8.32, 12.37, 4.89], [13.28, 13.37, 11.71], [0.73, 10.39, 13.47], [5.58, 2.11, 6.18], [9.26, 10.8, 0.03]]}}, "density": {"method": "The volume that VASP's r²SCAN+rVV10 gave after the learned potential's quench.", "known_error": "It was about 4% under the measured density in 32 chalcogenide glasses and films.", "g_per_cm3": 4.78}, "thermal_conductivity": {"method": "Calculated by the harmonic theory of Allen and Feldman, in r²SCAN+rVV10 without spin, by our plane-wave PAW DFT code. That relaxed the cell's atoms again at its volume, to 0.003 eV/Å, and found its force constants by perturbation theory, at 300 eV and Γ. They were interpolated to 4×4×4 wavevectors, with the long-ranged forces of the Born charges. A mode's diffusivity sums its couplings to the others by the heat flux, and we gave that sum's delta function a Gaussian's standard deviation of 0.35 meV, which is four spacings of the lower half of the modes. The modes have Bose–Einstein statistics, and the structure is frozen at every temperature. Anharmonicity, the long free paths of sound waves, any electrons' heat and a film's interfaces are left out.", "known_error": "It usually reads low, and it failed its check on changes. For about 35 chalcogenide glasses and films at room temperature, it gave a median of about 0.75 of the measured value, and 0.6 to 1.15 for eight in ten. Most bulk selenides read about 0.7, as did Ge₂Sb₂Te₅, the best-measured film, while one laboratory's films and two Te-rich glasses mostly read high. It followed the changes among bulk Ge–Ga–Se glasses, but among like tellurides it did worse than assuming none. Other temperatures are unchecked, and many such glasses soften or crystallise below 600 K.", "at_300_k_w_per_m_k": 0.14, "along_x_y_and_z_at_300_k_w_per_m_k": [0.144, 0.136, 0.141], "by_temperature_w_per_m_k": {"100 K": 0.13, "150 K": 0.136, "200 K": 0.138, "250 K": 0.14, "300 K": 0.14, "400 K": 0.141, "500 K": 0.141, "600 K": 0.142}}, "dielectric_response": {"method": "Perturbation theory in r²SCAN+rVV10 by our DFT code, on one shifted k-point, with the ions' part from the harmonic modes at Γ. One soft mode can dominate that part in a cell.", "known_error": "These weren't checked against measurements, and defect levels in a quenched cell's gap can inflate them. In 99 chalcogenide cells the electronic constant was a median 6% above that of a method in VASP, and the static one 9%. In this cell, the program warned that the k-points may be too few for this response.", "electronic_dielectric_constant": 15.1, "static_dielectric_constant": 33.2, "mean_born_charges_e": {"As": 2.39, "S": -1.9, "Te": 0.07}}, "run_times": ["r²SCAN+rVV10 relaxation, perturbation theory with a field and Allen–Feldman sums in our DFT code (100 atoms): 1,074 s on 16 vCPUs (AMD EPYC)."]}